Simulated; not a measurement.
{"formula": "Hf3Ti7Ga3Sb3", "space_group": "P-62m", "property": "plasma frequency and Fermi velocity", "method": {"name": "r²SCAN", "program": "The DFT code and BoltzTraP2 26.3.1", "known_error": "In our tests on 28 metals, its plasma frequencies missed the measured ones by 13% in the median and were mostly too high, most of all in the magnets Fe and FeSn, at 1.7 and 2.6 times the measured."}, "notes": ["BoltzTraP2 interpolated the bands from 171 irreducible k-points. The sums over the Fermi surface are at 300 K, without spin–orbit coupling. The plasma frequency is Drude's, unscreened. All electrons are taken to have one mean free path λ, which isn't calculated. Correlations that make electrons heavier are left out."], "structure": {"cell": {"a": 7.964, "c": 5.349}, "sites": [["Hf", "3f", 0.2345, 0, 0], ["Ti", "3g", 0.7423, 0, 0.5], ["Ti", "4h", "1/3", "2/3", 0.2604], ["Ga", "3g", 0.3849, 0, 0.5], ["Sb", "3f", 0.5948, 0, 0]], "relaxed_in": "r²SCAN", "starting_structure": "a calculated one, made by putting other elements into a structure from the Materials Project or the Crystallography Open Database and relaxing it with the learned potential PET-OMat"}, "values": {"plasma_frequency_eV": 2.14, "rms_fermi_velocity_1e5_m_per_s": 2.55, "resistivity_times_mean_free_path_1e-16_ohm_m2": 28.6, "lowest_plasma_frequency_eV": 1.87, "highest_plasma_frequency_eV": 2.6, "resistivity_times_mean_free_path_along_best_axis_1e-16_ohm_m2": 20.5, "resistivity_times_mean_free_path_along_worst_axis_1e-16_ohm_m2": 35.5}, "ground_state": {"method": "r²SCAN", "program": "dft", "energy_above_hull_meV_per_atom": 45, "magnetic_order": "none"}, "notes_on_the_results": {"notes": ["The plasma frequency is 1.87 eV in the ab plane and 2.60 along c, with a root mean square of 2.14. On their own k-mesh, these sums have 0.49 states per eV and atom at the Fermi level.", "The resistivity times λ is 35.5 × 10⁻¹⁶ Ω m² in the ab plane and 20.5 along c, with a harmonic mean of 28.6."]}, "run_times": {"this_property": ["r²SCAN single point with band energies, 5 runs (16 atoms, 200 k-points): from 13 s (bands at 35 k-points) to 63 s (bands at 320 k-points) on 16 vCPUs (AMD EPYC), summing to 3.1 min.", "BoltzTraP2, band interpolation and Boltzmann transport, 3 runs (16 atoms): from 4 s (9 bands, 35 irreducible k-points) to 5 s (10 bands, 171 irreducible k-points) on 4 vCPUs (AMD EPYC), summing to 13 s.", "Together these used 50 vCPU-minutes."]}}